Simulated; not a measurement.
{"formula": "MgIr5Ga4", "space_group": "P4/mmm", "property": "relaxed structure and formation energy", "method": {"name": "r²SCAN", "program": "our DFT code", "known_error": "On alloys and other crystals with few anions or none in our tests, it missed measured formation enthalpies by 0.05 eV per atom and volumes by 1.5% on average. Its competing phases and elements may have used any of our builds. Put on one zero, their energies agreed within 0.13 meV per atom in nine of ten, but about one magnetic run in fifty ended in another state."}, "notes": ["A learned potential took the relaxation's first steps, and DFT finished it. No distortion of lower symmetry was looked for, except any that an order of spins or orbitals brings, so the crystal may be unstable against one.", "The values with spin–orbit coupling rest on a further run, with no atom moved. All the others leave it out. In our tests on six compounds, our DFT code and VASP differed by 0.01 eV per atom on average in the coupling's effect on the formation energy.", "The hull is built from a list of measured and predicted phases of these elements, in the same method. Most of those were relaxed by a learned potential and then loosely by DFT, which in a few left the potential's cell as it was.", "In our tests the cohesive energies of 22 transition metals missed by 0.4 eV per atom on average, and a compound carries its elements' errors in proportion.", "The states at the Fermi level are averaged over about 0.1 eV.", "A label such as Ir1 counts that element's sites, in the structure's order.", "The formation energy is relative to hcp Mg, fcc Ir and α-Ga.", "Our list of phases has no other structure of this formula, so none was compared."], "values": {"formation_energy_eV_per_atom": -0.487, "energy_above_hull_meV_per_atom": 32, "cohesive_energy_eV_per_atom": 5.36, "band_gap_eV": 0.0, "states_at_fermi_level_per_eV_per_atom": 0.15, "unenhanced_sommerfeld_coefficient_mJ_per_K2_per_mol_of_atoms": 0.36, "density_g_per_cm3": 15.02, "volume_Å3_per_atom": 13.97, "magnetic_order": "none", "formation_energy_with_spin_orbit_eV_per_atom": -0.46, "band_gap_with_spin_orbit_eV": 0.0, "states_at_fermi_level_with_spin_orbit_per_eV_per_atom": 0.15, "dimensions_of_bonding": 3, "is_polar": false, "nearest_neighbours_Å": {"Ir–Ga": 2.55, "Mg–Ir": 2.7}, "neighbours": {"Mg": "8 Ir at 2.70 Å, 2 Ga at 3.00 Å and 4 Mg at 3.03 Å", "Ir1": "8 Ga at 2.63 Å and 6 Ir (2 at 2.99 and 4 at 3.03 Å)", "Ir2": "4 Ga at 2.55 Å, 4 Mg at 2.70 Å and 5 Ir (1 at 2.96 and 4 at 3.03 Å)", "Ir3": "8 Ga (4 at 2.60 and 4 at 2.67 Å) and 6 Ir (1 at 2.96, 1 at 2.99 and 4 at 3.03 Å)", "Ga1": "8 Ir (4 at 2.55 and 4 at 2.67 Å), 1 Mg at 3.00 Å and 5 Ga (4 at 3.03 and 1 at 3.06 Å)", "Ga2": "8 Ir (4 at 2.60 and 4 at 2.63 Å) and 6 Ga (4 at 3.03, 1 at 3.05 and 1 at 3.06 Å)"}, "lowest_mixture_of_other_formulas": [{"formula": "MgIr6Ga5", "space_group": "Cmmm", "share_of_atoms": 0.6, "formation_energy_eV_per_atom": -0.509, "structure_is_from": "Alexandria"}, {"formula": "MgIr4Ga3", "space_group": "R-3m", "share_of_atoms": 0.4, "formation_energy_eV_per_atom": -0.534, "structure_is_by_analogy": true}], "energy_above_that_mixture_meV_per_atom": 32}, "structure": {"cell": {"a": 3.035, "c": 15.172}, "sites": [["Mg", "1a", 0, 0, 0], ["Ir", "1d", 0.5, 0.5, 0.5], ["Ir", "2h", 0.5, 0.5, 0.1076], ["Ir", "2h", 0.5, 0.5, 0.3028], ["Ga", "2g", 0, 0, 0.1979], ["Ga", "2g", 0, 0, 0.3995]], "relaxed_in": "r²SCAN", "before_relaxation": {"source": "a calculated one from the Alexandria database", "space_group": "P4/mmm", "cell": {"a": 3.063, "c": 15.362}, "sites": [["Mg", "1a", 0, 0, 0], ["Ir", "1d", 0.5, 0.5, 0.5], ["Ir", "2h", 0.5, 0.5, 0.1075], ["Ir", "2h", 0.5, 0.5, 0.3025], ["Ga", "2g", 0, 0, 0.1982], ["Ga", "2g", 0, 0, 0.3997]]}}, "notes_on_the_results": {"notes": ["The relaxed crystal is itself among the listed phases, one from Alexandria.", "No lower state came from starting with parallel spins."]}, "run_times": {"relaxation_and_ground_state": ["The learned potential PET-MAD, first guess at the structure, which DFT may not use (10 atoms): 12 s on 4 vCPUs (AMD EPYC).", "Our DFT code, r²SCAN single point, 5 runs (10 atoms): from 9 s (256 k-points, light settings) to 18 s (256 k-points, spin-polarised, light settings) on 4 vCPUs (Intel Xeon), summing to 71 s.", "Our DFT code, r²SCAN relaxation (10 atoms, 288 k-points, 4 steps): 23 s on 4 vCPUs (Intel Xeon).", "Our DFT code, r²SCAN single point with band energies (10 atoms, 324 k-points, bands at 162 k-points): 12 s on 16 vCPUs (Intel Xeon).", "Our DFT code, r²SCAN single point with density of states (10 atoms, 162 k-points, 1,296-point k-mesh for the density of states): 25 s on 4 vCPUs (Intel Xeon).", "Our DFT code, r²SCAN+SOC single point with density of states (10 atoms, 162 k-points, 1,296-point k-mesh for the density of states): 17 s on 16 vCPUs (Intel Xeon).", "Together these used 16 vCPU-minutes."]}}